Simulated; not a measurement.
{"formula": "BaGa4O7", "space_group": "P6_3/m", "property": "surface energy and band edges", "of": {"face": "(1 0 -1 1)", "termination": "O, with O at 0.11 Å and Ga at 0.22 Å beneath it as cut"}, "method": {"name": "r²SCAN on a slab, with HSE06 for the band edges that are marked so", "program": "dft", "known_error": "In our tests on ten faces, ionisation energies were on average 0.4 eV off in HSE06 and 0.8 in r²SCAN, and up to 1.1 and 1.7 too low (MgO), and seven faces' affinities 0.3 and 0.4 eV off on average, and up to 0.9 and 1.2; the surface energy is untested."}, "notes": ["The band edges are the crystal's own, and leave out the face's states in the gap.", "The cut breaks 10.9 Ga–O (1.85 to 2.02 Å) and 5.5 Ba–O (2.83 to 2.93 Å) bonds per nm², for the two new faces together.", "The slab is bare and stoichiometric. A learned potential (PET-OMat) chose its cut and starting positions, from which r²SCAN relaxed it, with its middle held. A reconstruction may have been missed.", "The remaining notes are on the crystal's structure and ground state.", "The gap in r²SCAN is typically 20 to 30% too narrow, by our tests."], "caution": "The crystal's structure or ground state is in some doubt; see the notes after the results.", "values": {"surface_energy_J_per_m2": 1.22, "ionisation_energy_eV": 6.83, "electron_affinity_eV": 3.02, "ionisation_energy_hse06_eV": 7.54, "electron_affinity_hse06_eV": 2.64, "gap_at_face_eV": 2.89, "filled_surface_states_above_valence_top_eV": 0.72, "empty_surface_states_below_conduction_bottom_eV": 0.21, "tensile_surface_stress_averaged_over_directions_N_per_m": 0.6, "outer_atoms_move_out_from_slab_middle_A": {"O": 0.05}}, "structure": {"cell": {"a": 5.08, "c": 13.707}, "sites": [["Ba", "2c", "1/3", "2/3", 0.25], ["Ga", "4e", 0, 0, 0.115], ["Ga", "4f", "1/3", "2/3", 0.5067], ["O", "2a", 0, 0, 0.25], ["O", "12i", 0.0076, 0.3557, 0.081]], "relaxed_in": "r²SCAN", "starting_structure": "a guess, made by putting other elements into another crystal's structure, and relaxing or resizing it with learned potentials", "slab": {"atoms": 120, "thickness_A": 20.9, "surface_cell": {"a": 5.08, "b": 14.62, "gamma": 80.0}}}, "ground_state": {"method": "r²SCAN", "program": "dft", "energy_above_hull_meV_per_atom": 0, "magnetic_order": "none"}, "notes_on_the_results": {"notes": ["Another cut of this face gives 1.32 J/m².", "The remaining notes are on the crystal's structure and ground state.", "Learned potentials relaxed some other structures of this formula and put them higher, and DFT didn't calculate them, so one may still be lower."]}, "run_times": {"this_property": ["The learned potential PET-OMat, first guess at the structure, which DFT may not use (24 atoms): 9 s on 4 vCPUs (Intel Xeon).", "The learned potential PET-OMat, screening and relaxations of candidate slabs, 4 runs: from 57 s (at most 128 atoms, 1 face) to 6.2 min (at most 128 atoms, 11 faces) on 16 vCPUs, summing to 13 min.", "r²SCAN relaxation in a fixed cell, 8 runs (cell with vacuum): from 11 s (24 atoms, 16 k-points, 5 steps) to 2.1 min (120 atoms, 8 k-points, 6 steps) on 16 vCPUs, summing to 7.7 min.", "r²SCAN single point, 11 runs (cell with vacuum): from 10 s (48 atoms, 16 k-points) to 67 s (120 atoms, 8 k-points) on 16 vCPUs, summing to 6.0 min.", "r²SCAN single point, 5 runs (24 atoms): from 12 s (32 k-points) to 30 s (48 k-points) on 4 vCPUs (AMD EPYC), summing to 1.7 min.", "r²SCAN single point with band energies, 4 runs (cell with vacuum): from 23 s (48 atoms, 16 k-points, bands at 14 k-points) to 2.7 min (120 atoms, 8 k-points, bands at 22 k-points) on 16 vCPUs (AMD EPYC), summing to 7.6 min.", "r²SCAN single point with band energies (24 atoms, 32 k-points, bands at 1 k-point): 12 s on 4 vCPUs (AMD EPYC).", "HSE06 single point with band energies (24 atoms, 32 k-points, bands at 1 k-point): 26 s on 16 vCPUs (AMD EPYC).", "HSE06 single point, 4 runs (cell with vacuum): from 24 s (24 atoms, 9 k-points) to 1.8 min (72 atoms, 3 k-points) on 16 vCPUs (AMD EPYC), summing to 4.2 min.", "Together these used 11 vCPU-hours.", "These runs were for 4 cuts of its faces together."]}}